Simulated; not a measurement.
{"material": "amorphous SiO₂/largely crystalline HfO₂ with an oxide layer of 75% Al and 25% Ce", "family": "dipole layers between amorphous silica and largely crystalline hafnia", "design": {"dopant": "Al", "codopant": "Ce", "share": 25}, "added_cations_1e14_per_cm2": {"Al": 5.44, "Ce": 1.81}, "method": "Learned potentials made this structure. NEP89 quenched the two films, and PET-MAD relaxed them, and then, with every mass set to 25 u, melted the middle of the stack at 5000 K, held it at 3200 K for 4.5 ps, cooled it to 1400 K in 9 ps and then to 100 K, and relaxed it. r²SCAN at 500 eV (PAW, Γ point, dipole correction) then relaxed it for up to 12 steps, towards 0.12 eV/Å. Atoms tagged 0 stayed where the potentials put them, and those tagged 2 moved as one body. The undoped stacks' and crystalline oxides' values were calculated beforehand in the DFT code, with the same PAW files. A threshold shift is the vacuum step of a blank, which is the same stack with a layer of HfO₂, less this stack's.", "check_against_measurements": "This method missed its check: for six elements, differences between mean shifts were 0.32 V off, where 0.25 was allowed and predicting no change gives 0.44. That supports a large change's direction, and not its size. The other quantities are unchecked. Measured with Al alone, in other stacks: +40 mV for each 10¹⁴/cm² (Suarez-Segovia et al., IEEE Electron Device Letters), and +0.12 V for 0.56 nm of its oxide (Zheng et al., IEEE Transactions on Electron Devices, 2022). No measured shift was compared for Ce.", "limits": "There is no silicon channel, gate metal or fixed charge, and the layer was put at the interface by hand. The potentials have no explicit long-range electrostatics. PET-MAD's energies favour large dipoles more than r²SCAN's do, so it probably exaggerates differences between layers. The slab's free faces can set its gap. The melt's height is fixed by an assumed volume for each oxide, which the added thickness mostly repeats.", "note": "This is one small glass. Its step scatters from glass to glass by 0.6 to 1.2 V, depending on the layer, so only the mean of many is a prediction. A state's shares are as the DFT code divides it among the atoms, and another division would give other shares.", "zero_of_the_shifts": "The blank only adds HfO₂ to HfO₂, which should shift nothing, yet its vacuum step lies 0.26 ± 0.05 V from that of the stack with no layer, for an unknown cause. So the zero of these shifts is unsure by about that much, and those from the blank were mostly more negative than the measured ones. This layer's mean shift is negative from the blank and positive from the stack with no layer, so the calculation doesn't show which way it moves a threshold.", "threshold_shift_of_all_cells_V": {"mean": -0.021, "standard_error": 0.073, "cells": 122, "mean_from_the_stack_with_no_layer": 0.248}, "r2SCAN": {"vacuum_step_hafnia_less_silica_eV": -2.536, "slab_gap_eV": 0.711, "highest_filled_state_shares": {"O": 0.93, "Si": 0.01, "Hf": 0.0, "Al": 0.04, "Ce": 0.02}, "lowest_empty_state_shares": {"O": 0.04, "Si": 0.0, "Hf": 0.0, "Al": 0.0, "Ce": 0.96}, "threshold_shift_V": 0.592, "largest_force_left_eV_per_angstrom": 0.103, "dopants": {"Al": {"effective_coordination_number": 3.78, "oxygen_bond_angstrom": 1.753, "share_of_its_oxygens_on_Si": 0.37, "share_of_its_oxygens_on_Hf": 0.47}, "Ce": {"effective_coordination_number": 3.97, "oxygen_bond_angstrom": 2.215, "share_of_its_oxygens_on_Si": 0.22, "share_of_its_oxygens_on_Hf": 0.67}}, "Si_O_Si_bridges": 44, "oxygens_on_one_Si": 8, "O_O_bonds": 0}, "structure_from_the_learned_potentials": {"cell_angstrom": [10.5, 10.5, 29.0], "elements": "O O O O O Si Si O Si Si Si Si O O O O O O Si O O O Si O Si Si O Si Si O O O O O O Si O O O O Si O O O O Si Si Si O O O Si Si Si O O O O O O O Si O O O Si O O Si Si O O Hf Hf O Hf Hf O Hf O O O O O Hf O O O O Hf O O Hf Hf Hf Hf Hf O Hf O O Hf Hf O O O O O O O O Hf O O Hf O Hf O O O O O Hf O O Hf O O O O O Hf O O O O Hf O Hf O O O Hf O Al Ce O O Ce Al O O O O O O Al O Al O O O Al O Al", "tags": "111000101010110100111100010011000101110011101011010100111101110001110000212121122211121111122121111122212111222222222221211111122122211121121222111111111111111111111", "positions_angstrom": [[7.312, 0.672, 9.906], [0.906, 8.108, 9.153], [8.755, 7.552, 12.361], [3.056, 2.138, 5.413], [9.836, 2.84, 7.706], [6.588, 8.017, 8.663], [9.362, 6.345, 11.505], [6.633, 6.939, 7.459], [2.533, 8.249, 9.356], [5.746, 5.693, 6.971], [7.78, 4.127, 12.282], [9.728, 3.36, 6.152], [9.232, 9.648, 10.703], [1.651, 0.103, 11.256], [7.892, 8.933, 8.508], [0.5, 8.721, 12.443], [4.562, 0.267, 6.581], [6.863, 2.815, 7.646], [5.932, 6.554, 11.589], [4.624, 3.663, 12.579], [7.707, 2.704, 11.542], [6.274, 7.465, 10.244], [1.737, 2.535, 6.247], [1.404, 1.349, 7.323], [3.181, 6.99, 6.826], [0.14, 6.784, 9.632], [0.522, 5.616, 8.655], [4.098, 9.515, 7.447], [9.434, 9.073, 12.24], [2.847, 9.553, 13.387], [2.936, 9.624, 8.599], [5.341, 8.984, 8.336], [10.031, 4.957, 6.277], [0.608, 2.464, 12.112], [1.696, 6.51, 6.425], [1.494, 1.675, 11.066], [2.775, 8.311, 10.956], [4.087, 5.564, 14.173], [3.284, 7.019, 8.461], [5.412, 4.876, 8.332], [1.984, 9.257, 12.076], [0.675, 1.863, 9.7], [4.396, 6.002, 11.518], [1.871, 3.975, 7.016], [7.473, 3.978, 13.835], [6.883, 3.196, 6.051], [3.72, 5.034, 12.646], [4.127, 2.145, 12.278], [3.531, 8.483, 6.324], [3.047, 2.205, 11.066], [0.426, 2.668, 5.291], [5.284, 6.626, 14.633], [5.512, 3.273, 8.446], [0.095, 1.511, 8.279], [9.018, 6.67, 9.908], [7.01, 5.313, 11.486], [0.483, 6.39, 11.188], [2.167, 4.738, 12.598], [6.562, 4.777, 5.922], [5.462, 1.259, 11.904], [8.798, 10.017, 13.35], [8.503, 10.179, 9.355], [9.449, 0.382, 8.181], [4.343, 6.039, 6.246], [8.344, 2.953, 5.444], [6.578, 1.777, 10.829], [5.659, 2.777, 9.938], [6.046, 6.996, 13.199], [0.892, 5.282, 7.117], [4.426, 1.811, 6.204], [4.299, 2.592, 7.627], [5.72, 2.302, 5.356], [7.431, 1.83, 23.279], [0.414, 2.965, 19.64], [2.178, 0.687, 23.698], [0.373, 8.412, 19.528], [3.93, 1.837, 23.278], [5.598, 6.978, 19.608], [8.978, 0.24, 17.686], [2.175, 5.94, 23.706], [0.428, 3.09, 21.7], [9.178, 8.38, 23.648], [9.236, 7.047, 19.904], [2.116, 7.006, 19.62], [4.032, 2.899, 19.57], [5.683, 0.686, 23.702], [4.15, 1.485, 18.075], [7.508, 6.794, 18.034], [1.958, 1.835, 19.122], [7.42, 2.895, 19.534], [5.604, 2.887, 15.798], [0.426, 5.616, 21.891], [3.926, 7.09, 23.276], [2.367, 0.205, 17.867], [9.179, 9.748, 22.169], [5.789, 5.666, 18.011], [7.482, 8.149, 19.574], [5.701, 4.233, 19.95], [9.165, 5.64, 18.406], [0.455, 4.541, 18.452], [9.176, 5.938, 23.709], [0.428, 1.833, 23.279], [5.68, 9.751, 22.173], [5.745, 1.699, 20.012], [5.678, 5.942, 23.705], [0.407, 10.128, 18.253], [5.651, 9.478, 20.069], [2.376, 4.224, 20.043], [7.431, 0.365, 21.881], [5.678, 3.129, 23.653], [9.179, 3.125, 23.661], [2.177, 9.754, 22.17], [2.175, 8.382, 23.642], [0.427, 8.342, 21.689], [7.429, 7.087, 23.278], [0.427, 0.368, 21.883], [9.178, 4.497, 22.186], [7.438, 3.088, 21.7], [5.674, 8.383, 23.648], [2.674, 1.032, 16.067], [3.929, 8.342, 21.69], [1.992, 4.756, 16.359], [2.294, 5.416, 18.288], [2.3, 9.535, 19.94], [9.372, 1.849, 19.074], [5.738, 0.312, 18.528], [0.123, 7.239, 17.823], [7.433, 8.337, 21.692], [3.927, 5.615, 21.893], [0.032, 3.982, 14.409], [3.932, 0.368, 21.886], [5.678, 4.503, 22.183], [2.18, 3.128, 23.653], [7.209, 1.568, 17.93], [9.038, 4.243, 20.059], [7.386, 4.253, 17.991], [0.426, 7.089, 23.275], [3.838, 6.834, 17.714], [3.868, 8.09, 19.594], [9.177, 0.682, 23.699], [9.111, 9.539, 20.003], [7.43, 5.614, 21.892], [2.175, 4.501, 22.182], [3.93, 3.09, 21.696], [9.633, 0.121, 14.756], [3.712, 3.191, 15.73], [9.646, 9.422, 16.115], [5.948, 5.823, 15.931], [7.943, 3.412, 15.792], [3.648, 8.208, 16.568], [0.692, 0.563, 14.33], [7.352, 9.537, 18.04], [8.884, 1.337, 15.904], [0.518, 6.878, 15.135], [3.428, 1.734, 13.697], [9.346, 4.975, 16.459], [0.413, 5.217, 15.539], [4.037, 4.256, 17.992], [0.593, 4.007, 12.806], [2.033, 8.878, 16.579], [4.151, 9.402, 17.894], [9.332, 4.786, 12.105], [2.364, 0.44, 14.372], [4.688, 7.991, 15.251], [0.394, 8.15, 16.26]]}, "structure_after_r2SCAN": {"cell_angstrom": [10.5, 10.5, 29.0], "elements": "O O O O O Si Si O Si Si Si Si O O O O O O Si O O O Si O Si Si O Si Si O O O O O O Si O O O O Si O O O O Si Si Si O O O Si Si Si O O O O O O O Si O O O Si O O Si Si O O Hf Hf O Hf Hf O Hf O O O O O Hf O O O O Hf O O Hf Hf Hf Hf Hf O Hf O O Hf Hf O O O O O O O O Hf O O Hf O Hf O O O O O Hf O O Hf O O O O O Hf O O O O Hf O Hf O O O Hf O Al Ce O O Ce Al O O O O O O Al O Al O O O Al O Al", "tags": "111000101010110100111100010011000101110011101011010100111101110001110000212121122211121111122121111122212111222222222221211111122122211121121222111111111111111111111", "positions_angstrom": [[7.319, 0.642, 9.894], [0.911, 8.134, 9.112], [8.803, 7.568, 12.363], [3.056, 2.138, 5.413], [9.836, 2.84, 7.706], [6.588, 8.017, 8.663], [9.398, 6.393, 11.461], [6.633, 6.939, 7.459], [2.536, 8.252, 9.345], [5.746, 5.693, 6.971], [7.835, 4.136, 12.151], [9.728, 3.36, 6.152], [9.27, 9.636, 10.676], [1.68, 0.132, 11.25], [7.892, 8.933, 8.508], [0.529, 8.759, 12.459], [4.562, 0.267, 6.581], [6.863, 2.815, 7.646], [5.973, 6.532, 11.494], [4.655, 3.704, 12.552], [7.785, 2.697, 11.45], [6.308, 7.486, 10.219], [1.737, 2.535, 6.247], [1.404, 1.349, 7.323], [3.181, 6.99, 6.826], [0.156, 6.812, 9.594], [0.522, 5.616, 8.655], [4.098, 9.515, 7.447], [9.468, 9.098, 12.215], [2.89, 9.59, 13.371], [2.936, 9.624, 8.599], [5.341, 8.984, 8.336], [10.031, 4.957, 6.277], [0.668, 2.533, 12.072], [1.696, 6.51, 6.425], [1.529, 1.701, 11.038], [2.77, 8.319, 10.948], [4.19, 5.642, 14.095], [3.284, 7.019, 8.461], [5.412, 4.876, 8.332], [2.01, 9.284, 12.067], [0.678, 1.867, 9.695], [4.429, 6.014, 11.437], [1.871, 3.975, 7.016], [7.537, 4.043, 13.709], [6.883, 3.196, 6.051], [3.768, 5.085, 12.594], [4.189, 2.181, 12.208], [3.531, 8.483, 6.324], [3.09, 2.217, 11.019], [0.426, 2.668, 5.291], [5.414, 6.693, 14.505], [5.512, 3.273, 8.446], [0.095, 1.511, 8.279], [9.037, 6.723, 9.882], [7.033, 5.284, 11.346], [0.516, 6.435, 11.156], [2.213, 4.811, 12.592], [6.562, 4.777, 5.922], [5.527, 1.284, 11.9], [8.833, 10.078, 13.298], [8.517, 10.167, 9.34], [9.449, 0.382, 8.181], [4.343, 6.039, 6.246], [8.344, 2.953, 5.444], [6.619, 1.772, 10.79], [5.673, 2.775, 9.938], [6.164, 6.996, 13.068], [0.892, 5.282, 7.117], [4.426, 1.811, 6.204], [4.299, 2.592, 7.627], [5.72, 2.302, 5.356], [7.666, 2.072, 23.065], [0.649, 3.197, 19.44], [2.413, 0.928, 23.485], [0.605, 8.597, 19.329], [4.165, 2.078, 23.065], [5.816, 7.199, 19.427], [9.194, 0.398, 17.574], [2.41, 6.182, 23.493], [0.662, 3.332, 21.486], [9.413, 8.622, 23.434], [9.461, 7.287, 19.707], [2.338, 7.23, 19.421], [4.241, 3.109, 19.363], [5.917, 0.928, 23.488], [4.365, 1.694, 17.862], [7.711, 6.979, 17.857], [2.204, 2.063, 18.959], [7.655, 3.104, 19.338], [5.83, 3.003, 15.676], [0.66, 5.857, 21.678], [4.16, 7.332, 23.062], [2.584, 0.388, 17.744], [9.413, 9.989, 21.956], [6.0, 5.84, 17.859], [7.681, 8.36, 19.368], [5.924, 4.466, 19.73], [9.381, 5.854, 18.22], [0.672, 4.754, 18.248], [9.41, 6.18, 23.495], [0.662, 2.075, 23.066], [5.914, 9.993, 21.96], [5.957, 1.928, 19.809], [5.912, 6.184, 23.492], [0.64, 10.329, 18.106], [5.875, 9.708, 19.865], [2.599, 4.462, 19.833], [7.665, 0.607, 21.667], [5.912, 3.37, 23.44], [9.414, 3.366, 23.448], [2.412, 9.996, 21.956], [2.409, 8.623, 23.428], [0.662, 8.583, 21.476], [7.663, 7.329, 23.065], [0.662, 0.61, 21.67], [9.412, 4.739, 21.973], [7.672, 3.33, 21.486], [5.909, 8.624, 23.434], [2.763, 1.232, 15.944], [4.163, 8.584, 21.476], [2.184, 4.872, 16.165], [2.505, 5.624, 18.069], [2.561, 9.768, 19.738], [9.618, 2.086, 18.865], [5.958, 0.537, 18.326], [0.379, 7.405, 17.644], [7.667, 8.579, 21.478], [4.162, 5.856, 21.679], [0.054, 4.102, 14.312], [4.166, 0.61, 21.672], [5.913, 4.744, 21.97], [2.414, 3.369, 23.44], [7.458, 1.759, 17.77], [9.27, 4.468, 19.862], [7.611, 4.438, 17.798], [0.661, 7.331, 23.062], [4.061, 7.03, 17.533], [4.098, 8.301, 19.394], [9.411, 0.923, 23.486], [9.311, 9.783, 19.761], [7.665, 5.856, 21.679], [2.41, 4.742, 21.969], [4.164, 3.332, 21.483], [9.734, 0.208, 14.645], [3.923, 3.284, 15.579], [9.835, 9.538, 16.014], [6.119, 5.922, 15.783], [8.191, 3.556, 15.634], [3.859, 8.399, 16.383], [0.777, 0.673, 14.204], [7.539, 9.72, 17.834], [9.063, 1.47, 15.769], [0.757, 7.016, 14.97], [3.521, 1.772, 13.631], [9.535, 5.209, 16.294], [0.601, 5.36, 15.369], [4.238, 4.444, 17.784], [0.628, 4.09, 12.703], [2.243, 9.058, 16.42], [4.387, 9.6, 17.679], [9.372, 4.811, 11.994], [2.438, 0.524, 14.299], [4.855, 8.092, 15.059], [0.624, 8.302, 16.074]]}, "run_times": ["melt and quench of 2 cells with the learned potential PET-MAD, 64 runs (165 atoms): 2,062 to 5,563 s each on 4 vCPUs (AMD EPYC, Intel Xeon).", "r²SCAN relaxation, 128 runs (165 atoms): 349 to 7,947 s each on 16 vCPUs (AMD EPYC, Intel Xeon).", "HSE06 single point, 4 runs (165 atoms): 695 to 924 s each on 16 vCPUs (AMD EPYC)."]}